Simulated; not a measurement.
{"formula": "HoScS3", "space_group": "Pnma", "property": "lattice thermal conductivity", "of": {"temperature_K": 600}, "method": {"name": "the phonons' Boltzmann equation with three-phonon, four-phonon and isotope scattering, and wave-like tunnelling between branches, on forces from r²SCAN", "program": "Our DFT code, phono3py 4.13 and FourPhonon 1.3, with our own scripts for the force constants", "known_error": "In our test of r²SCAN near 300 K on 7 crystals with such strongly damped phonons, it was typically a factor of 1.4 from the measured value, and mostly too low."}, "notes": ["Ho and Sc are ordered here on sites with like surroundings, over which a real sample may mix them at random. The conductivity is the ordered model's. Scattering by disorder is left out, so the disordered alloy's may be several times lower, above all where it mixes unlike masses.", "The conductivity is a mean over directions, for the perfect lattice as it is at 0 K, whether or not that survives to this temperature.", "The force constants were fitted to the forces in 70 randomly displaced supercells, with Born charges found by perturbation theory in our DFT code with r²SCAN.", "The strongest bonds set the cubic forces' share, which says little of a loosely held atom.", "The carriers' medians are weighted by the heat that each mode carries, and that of the free path needn't be the product of the other two. These medians follow whichever modes still carry the heat, so more scattering can raise them.", "Branches are counted from the lowest at each wavevector.", "The phonons' mesh has 315 wavevectors, and a listed mode's share of the heat is that of all its equivalent wavevectors together. The modes nearest Γ also stand for the longer waves that the mesh misses, so their shares, and those of the lowest frequencies, depend on the mesh. The four-phonon rates are sampled at random, so the lifetime and share of a mode that is scattered mostly that way can be far off.", "Tunnelling between branches is in the conductivity, and is left out of the shares of the heat and of the medians.", "The 4f levels of Ho, which scatter phonons and hold heat in a real crystal, are left out.", "An element's sites are numbered in the order in which the structure lists them.", "Wavevectors q are in the reciprocal axes of the conventional cell.", "Our tests of these vibrations against measurement had no crystal with a partly filled 4f shell in the core.", "The remaining notes are on the crystal's structure and ground state.", "Ho is calculated as trivalent, with its 4f electrons held in the core, so their moment and levels are left out. Its PAW file is pslibrary's, regenerated with an added f projector that was set by agreement with VASP.", "The gap in r²SCAN is usually too narrow, but the 4f levels that are left out, above all Pr's and Tb's, can really lie inside a wide gap, and make the real one narrower still."], "caution": "Some of these results are doubtful; see the notes after them.", "values": {"conductivity_W_per_m_K": 1.1, "conductivity_by_axis_W_per_m_K": {"a": 1.2, "b": 1.1, "c": 0.97}, "isotopically_pure_conductivity_W_per_m_K": 1.1, "conductivity_in_100_nm_grains_W_per_m_K": 1.0, "conductivity_by_axis_within_one_100_nm_grain_W_per_m_K": {"a": 1.0, "b": 1.1, "c": 0.9}, "frequency_below_which_heat_is_carried_in_100_nm_grains_cm-1": {"50%": 61, "90%": 268}, "percent_of_heat_by_the_lowest_three_branches_in_100_nm_grains": 35, "lattice_thermal_diffusivity_mm2_per_s": 0.57, "isochoric_heat_capacity_MJ_per_m3_K": 1.92, "heat_carriers": {"median_free_path_nm": 3.4, "median_speed_km_per_s": 2.0, "median_lifetime_ps": 2.2, "percent_of_heat_capacity_that_carries_half_the_heat": 1.7}, "frequency_below_which_heat_is_carried_cm-1": {"50%": 51, "90%": 256}, "percent_of_heat_by_frequency_cm-1": {"0 to 50": 49, "50 to 100": 18, "100 to 150": 11, "150 to 200": 6, "200 to 250": 6, "250 to 300": 5, "300 to 350": 2, "over 350": 3}, "percent_of_heat_by_branch": {"1": 12, "2": 16, "3": 10, "4": 17, "5": 3, "6": 2, "7 to 60": 40}, "modes_that_carry_the_most_heat": [{"branch": 4, "at": "q = (1/7, 0, 0)", "equivalent_wavevectors": 2, "frequency_cm-1": 41, "speed_km_per_s": 5.7, "lifetime_ps": 12, "percent_of_heat": 6.8}, {"branch": 4, "at": "q = (1/7, 0, 1/9)", "equivalent_wavevectors": 4, "frequency_cm-1": 50, "speed_km_per_s": 5.0, "lifetime_ps": 6.1, "percent_of_heat": 4.1}, {"branch": 2, "at": "q = (0, 1/5, 0)", "equivalent_wavevectors": 2, "frequency_cm-1": 22, "speed_km_per_s": 3.0, "lifetime_ps": 21, "percent_of_heat": 3.2}, {"branch": 1, "at": "q = (1/7, 0, 0)", "equivalent_wavevectors": 2, "frequency_cm-1": 21, "speed_km_per_s": 2.9, "lifetime_ps": 21, "percent_of_heat": 3.0}, {"branch": 2, "at": "q = (1/7, 0, 1/9)", "equivalent_wavevectors": 4, "frequency_cm-1": 26, "speed_km_per_s": 2.8, "lifetime_ps": 13, "percent_of_heat": 2.8}, {"branch": 3, "at": "q = (0, 1/5, 0)", "equivalent_wavevectors": 2, "frequency_cm-1": 31, "speed_km_per_s": 3.6, "lifetime_ps": 11, "percent_of_heat": 2.5}, {"branch": 2, "at": "q = (0, 0, 1/9)", "equivalent_wavevectors": 2, "frequency_cm-1": 19, "speed_km_per_s": 3.1, "lifetime_ps": 18, "percent_of_heat": 2.2}, {"branch": 2, "at": "q = (1/7, 0, 0)", "equivalent_wavevectors": 2, "frequency_cm-1": 22, "speed_km_per_s": 3.0, "lifetime_ps": 14, "percent_of_heat": 2.1}], "heat_capacity_weighted_anharmonic_linewidth_percent_of_frequency": 6.3, "cubic_forces_at_classical_thermal_displacements_percent_of_harmonic": 23, "four_phonon_percent_of_heat_carrying_phonons_scattering": 22, "tunnelling_percent_of_conductivity": 34}, "structure": {"cell": {"a": 6.975, "b": 9.511, "c": 6.353}, "sites": [["Ho", "4c", 0.1008, 0.25, 0.4585], ["Sc", "4a", 0, 0, 0], ["S", "4c", 0.4504, 0.25, 0.6467], ["S", "8d", 0.1843, 0.5722, 0.6761]], "relaxed_in": "r²SCAN", "starting_structure": "a calculated one from the Materials Project"}, "ground_state": {"method": "r²SCAN", "program": "our DFT code", "energy_above_hull_meV_per_atom": 9, "magnetic_order_without_4f_moments": "none"}, "notes_on_the_results": {"notes": ["The conductivity would be 31% higher without four-phonon scattering, and unchanged in the relaxation-time approximation.", "Our own correction for the longest sound waves, which phono3py's mesh samples poorly, gives 10% of the conductivity.", "The grains' walls are taken to scatter every phonon. The conductivity in grains includes 0.38 W/(m K) of tunnelling, which was calculated again with the walls' scattering added to the modes' widths. The values by axis within one grain include tunnelling.", "Tunnelling isn't calculated again for the mean values without four-phonon scattering and with one isotope of each element, but is held at 0.38 W/(m K).", "By the fitted force constants, the lowest optical mode at Γ is 27 cm⁻¹, with 60% of its kinetic energy on Ho and 31% on S (29% on S2); and the lowest mode of the waves that double the cell, at q = (1/2, 0, 1/2), is 31 cm⁻¹, moving the atoms mostly along b, with 71% of its kinetic energy on Ho and 23% on S (21% on S2). Under 40 cm⁻¹ the fit can be off by tens of cm⁻¹, and can hide a weak instability. A mode can be low because its atoms are heavy, so these shares needn't show which atom is held most loosely.", "At 600 K its phonons are strongly damped. Heat then also shifts their frequencies, which is left out, and can change the value by a third or more.", "A separate calculation of its harmonic spectrum, by frozen waves, found no imaginary mode at its own wavevectors.", "The remaining notes are on the crystal's structure and ground state.", "The crystal's relaxation began in space group Pna2_1 with 20 atoms in the primitive cell, and ended within 0.03 Å of the higher symmetry of space group Pnma."]}, "run_times": {"this_property": ["Drawing of randomly displaced supercells: 2 s on 4 vCPUs (AMD EPYC).", "Our DFT code, r²SCAN single point, 45 runs: from 8 s (60 atoms, 2×2×2 k-mesh) to 94 s (100 atoms, 4 k-points) on 16 vCPUs, summing to 19 min.", "Our DFT code, r²SCAN single point, 10 runs (100 atoms): from 4 s (6 k-points) to 4 s (2×2×2 k-mesh) on one H100 GPU, summing to 40 s.", "Our DFT code, r²SCAN single point, 19 runs: from 25 s (80 atoms, 4 k-points) to 2.9 min (100 atoms, 4 k-points) on 4 vCPUs, summing to 25 min.", "Our DFT code, r²SCAN DFPT permittivity and Born charges with their ground state (20 atoms, 36 k-points, 384-point k-mesh for the field's response in a reduced basis): 3.8 min on 16 vCPUs (Intel Xeon Platinum 8375C).", "phono3py and FourPhonon, phonon Boltzmann transport with three-phonon scattering and randomly sampled four-phonon processes, after a fit of force constants to given forces (20 atoms, 315 three-phonon q-points): 7.0 min on 16 vCPUs (AMD EPYC).", "Together these used 9.6 vCPU-hours and 40 s of an H100."]}}